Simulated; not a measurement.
{"formula": "C3H5ClCu2N4S", "space_group": "C2/c", "property": "refractive index and optical absorption", "method": {"name": "r²SCAN+rVV10 by independent particles, moved to HSE06's gap, without excitons, local fields, phonons or spin–orbit coupling", "program": "dft", "known_error": "In our tests on 54 crystals with direct gaps over 1.2 eV, it missed the refractive index measured below the gap by 3% on average, while Abbe numbers were about a quarter too high, and absorption near the edge was often only half the measured."}, "notes": ["Local fields, which are strong in a molecule or a molecular ion, would lower the index most along its bonds, and can halve the birefringence.", "The onsets share the error of HSE06's gap. In our tests on 80 compounds of Cu or Ag, HSE06 missed the measured gap by 0.35 eV on average, and was usually too narrow.", "Coordinates of k are in the reciprocal axes of the conventional cell.", "The remaining notes are on the crystal's structure and ground state.", "r²SCAN+rVV10 puts Cu's and Ag's filled d levels too high, so such a compound's gap is typically 0.6 to 1.1 eV too narrow, and can close."], "values": {"refractive_index_at_long_wavelengths": 1.87, "electronic_permittivity": 3.51, "refractive_index_at_589_nm": 1.93, "refractive_index_at_589_nm_by_polarisation": {"along b": 1.85, "at 32° from c": 1.95, "at 45° from a": 2.0}, "birefringence_at_long_wavelengths": 0.134, "birefringence_at_589_nm": 0.153, "abbe_number": 19, "onset_of_direct_absorption_at_1_per_μm_eV": 3.76, "onset_above_band_gap_eV": 0.02, "onset_of_direct_absorption_at_10_per_μm_eV": 3.85, "direct_absorption_at_589_nm_per_μm": 0, "efficiency_of_an_ideal_solar_cell_0.5_μm_thick_by_direct_absorption_percent": 0.4}, "structure": {"cell": {"a": 11.036, "b": 8.22, "c": 17.183, "beta": 103.38}, "sites": [["Cu", "8f", 0.1373, 0.1174, 0.0045], ["Cu", "8f", 0.1432, 0.2356, 0.8131], ["C", "8f", 0.0857, 0.4178, 0.3812], ["C", "8f", 0.0869, 0.2345, 0.3844], ["C", "8f", 0.1907, 0.0673, 0.6599], ["N", "8f", 0.0121, 0.1712, 0.6539], ["N", "8f", 0.0146, 0.1198, 0.582], ["N", "8f", 0.1258, 0.0502, 0.584], ["N", "8f", 0.1222, 0.1416, 0.7042], ["H", "8f", -0.0087, 0.4665, 0.3654], ["H", "8f", 0.0328, 0.1819, 0.3287], ["H", "8f", 0.0452, 0.1958, 0.4331], ["H", "8f", 0.1342, 0.4737, 0.4374], ["H", "8f", 0.1813, 0.1852, 0.3962], ["S", "8f", 0.1562, 0.4954, 0.3022], ["Cl", "8f", 0.2096, 0.3589, 0.0761]], "relaxed_in": "r²SCAN+rVV10", "starting_structure": "a measured one from the Crystallography Open Database"}, "ground_state": {"method": "r²SCAN+rVV10", "program": "dft", "energy_above_hull_meV_per_atom": 300, "magnetic_order": "none"}, "notes_on_the_results": {"notes": ["Every transition is moved up by 1.38 eV, which makes the least direct gap 3.75 eV, as in HSE06. That is also its band gap, to within 0.02 eV.", "The transition across r²SCAN+rVV10's least direct gap, at the zone-boundary point k = (0.5, 0.5, −0.5), is forbidden or nearly so: its Kane energy 2|p|²/m is under 0.01 eV. No transition at that point up to 3.0 eV higher has a mean Kane energy of 1 eV.", "The polarisations' onsets lie close together: their spread, from where one reaches 1 per μm to where all do, is 0.04 eV.", "Up to 11 eV, the mean ε₂, smoothed by 0.1 eV, has peaks of 2.7 at 4.9 eV, 3.8 at 8.0 eV and 2.9 at 9.7 eV."]}, "run_times": {"this_property": ["HSE06 single point with band energies (64 atoms, 15 k-points, bands at 5 k-points): 53 s on 32 vCPUs (AMD EPYC).", "r²SCAN+rVV10 single point with independent-particle optics (64 atoms, 24 k-points, 12-point k-mesh for the optics, 347 bands, k·p interpolation between the k-points): 54 s on 16 vCPUs (AMD EPYC).", "r²SCAN+rVV10 single point with independent-particle optics (64 atoms, 24 k-points, 1 k-point for the optics, 86 empty bands): 53 s on 16 vCPUs (AMD EPYC).", "Together these used 57 vCPU-minutes."]}}